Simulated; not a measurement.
{"formula": "BaAu2Si2", "space_group": "Fddd", "property": "electric field gradients and quadrupole couplings", "method": {"name": "r²SCAN", "program": "dft", "known_error": "These runs use's own PAW data, which differ from the ground state's."}, "notes": ["The gradients are for atoms at rest. Vzz is the tensor's principal value of largest size. A coupling is the size of eQVzz/h, for the isotope's tabulated quadrupole moment Q (Stone, IAEA, INDC(NDS)-0833, 2021).", "Spin–orbit coupling is left out, which can move the gradients at and beside Au. In our tests it moved some heavy elements' by next to nothing, and Bi's in Bi₂Se₃ by over half."], "caution": "Some of these results are doubtful; see the notes after them.", "structure": {"origin_choice": 2, "cell": {"a": 6.716, "b": 11.548, "c": 11.858}, "sites": [["Ba", "8a", 0.125, 0.125, 0.125], ["Au", "16f", 0.125, 0.4282, 0.125], ["Si", "16g", 0.125, 0.125, 0.5191]], "relaxed_in": "r²SCAN", "starting_structure": "a calculated one from the Alexandria database"}, "values": {"sites": {"Ba": {"Vzz_1e21_V_per_m2": -0.52, "asymmetry": 0.81, "isotope": "137Ba", "quadrupole_coupling_size_MHz": 2.94, "highest_NQR_line_MHz": 1.62}, "Au": {"Vzz_1e21_V_per_m2": 37.3, "asymmetry": 0.49, "Vzz_axis": "at 77° to its shortest bond (to Si)", "isotope": "197Au", "quadrupole_coupling_size_MHz": 493, "highest_NQR_line_MHz": 256}, "Si": {"Vzz_1e21_V_per_m2": 3.61, "asymmetry": 0.94}}}, "ground_state": {"method": "r²SCAN", "program": "dft", "energy_above_hull_meV_per_atom": 36, "magnetic_order": "none"}, "notes_on_the_results": {"notes": ["By Löwdin's projections in the DFT code, Au's d orbitals hold 9.57 electrons, and dxy + dx²−y² − (dxz + dyz)/2 − dz² is −0.10, with z along the axis of Vzz. These counts move charge from anions to cations, so they compare only between sites with like neighbours, and to about 0.03 electron. A positive imbalance makes Vzz more positive, but uneven p orbitals, which aren't counted, often outweigh it.", "The gradient at Au is less sure than the known error says. Those of linear gold(I) were 11 to 38% too small, and those of square-planar gold(III) up to 1.9 mm/s off, most of all where the measured one is near zero.", "At Ba and Si, a coarser mesh of k-points may change the gradient by up to a quarter, or by 0.04 × 10²¹ V/m² where it is small.", "Where the asymmetry is near 1, Vzz's sign and axis say little."]}, "run_times": {"this_property": ["r²SCAN single point with electric field gradients (10 atoms, 12×12×12 k-mesh): 3.3 min on 4 vCPUs (Intel Xeon).", "r²SCAN single point with electric field gradients on a coarser k-mesh as a check (10 atoms, 864 k-points): 2.2 min on 4 vCPUs (Intel Xeon).", "r²SCAN single point (10 atoms, 360 k-points): 35 s on 4 vCPUs (AMD EPYC).", "Together these used 25 vCPU-minutes."]}}